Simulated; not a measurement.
{"formula": "Tl2SnF6", "space_group": "P-3m1", "property": "orbital make-up of the electronic states", "method": {"name": "r²SCAN, with Löwdin's projections of the states", "program": "our DFT code", "known_error": "In our tests on 61 crystals, our DFT code and VASP agreed within 0.05 eV on a centre and 1 point on a share nine times in ten, but another choice of orbitals often changes a share by 10 to 60% of itself, and typically moves a centre by 0.1 eV, or by 0.3 for an early metal's d and 0.7 for a metal's p."}, "notes": ["Our DFT code projects the states on free atoms' orbitals, made orthogonal by Löwdin's method, and our own script averages over energy, so counts and shares are approximate.", "A shell's centre is the mean energy of the middle 80% of its filled states, over all its element's atoms, and its marks are the means around their 10% and 90% points. Its count includes its share of the bonds, so a formally empty shell has one too.", "What a shell has below the lowest energy that is counted, as in the 2s bands of N, O and F, is left out, so its count can be short.", "Energies are from the valence-band top, and states are counted down to −12 eV, or −17 for Tl 6s and Sn 5s. A shell may have gaps between its marks, so its centre is a mean and needn't be a level. Weight in a distant band can pull a mark far out, and the centre too.", "The shares of the highest filled and the lowest empty state are means over any states that are degenerate with them. Those within 0.3 eV can differ, since a flatter band nearby can outweigh that state.", "The rest of the states lies in shells that aren't named, such as most elements' outer s, or in no orbital, as between the atoms.", "These states are calculated without spin–orbit coupling, which would split Sn 5p and Tl 6p.", "The remaining notes are on the crystal's structure and ground state.", "Without spin–orbit coupling, the gap in r²SCAN of a halide of Tl or Pb is typically about 10% too narrow.", "With spin–orbit coupling a gap in r²SCAN is usually too narrow, so it needn't be nearer the real one than the gap without."], "caution": "The crystal's structure or ground state is in some doubt; see the notes after the results.", "structure": {"cell": {"a": 6.042, "c": 4.798}, "sites": [["Tl", "2d", "1/3", "2/3", 0.3124], ["Sn", "1a", 0, 0, 0], ["F", "6i", 0.1574, 0.8426, 0.7715]], "relaxed_in": "r²SCAN", "starting_structure": "a calculated one from the Materials Project"}, "values": {"filled_shells": {"Tl 6s": {"electrons_per_atom": 1.9, "centre_eV": -1.22, "lower_mark_eV": -3.9, "upper_mark_eV": -0.1}, "Tl 6p": {"electrons_per_atom": 0.4, "centre_eV": -2.76, "lower_mark_eV": -4.1, "upper_mark_eV": -1.4}, "Sn 5s": {"electrons_per_atom": 0.5, "centre_eV": -6.17, "lower_mark_eV": -6.3, "upper_mark_eV": -5.9}, "Sn 5p": {"electrons_per_atom": 0.7, "centre_eV": -3.9, "lower_mark_eV": -4.4, "upper_mark_eV": -3.1}, "F 2p": {"electrons_per_atom": 5.6, "centre_eV": -2.37, "lower_mark_eV": -4.3, "upper_mark_eV": -1.4}}, "shares_within_0.3_eV_of_the_valence_band_top_percent": {"Tl 6s": 62, "F 2p": 35, "Tl 6p": 1, "the rest": 1}, "shares_within_0.3_eV_of_the_conduction_band_bottom_percent": {"Tl 6p": 55, "Sn 5s": 16, "F 2p": 15, "Tl 6s": 1, "the rest": 12}, "shares_of_the_highest_filled_state_percent": {"Tl 6s": 61, "F 2p": 38, "Tl 6p": 1, "the rest": 1}, "shares_of_the_lowest_empty_state_percent": {"Tl 6p": 59, "Sn 5s": 14, "F 2p": 14, "the rest": 12}}, "ground_state": {"method": "r²SCAN", "program": "our DFT code", "energy_above_hull_meV_per_atom": 0, "magnetic_order": "none"}, "notes_on_the_results": {"notes": ["The remaining notes are on the crystal's structure and ground state.", "Learned potentials relaxed some other structures of this formula and put them higher, and DFT didn't calculate them, so one may still be lower."]}, "run_times": {"this_property": ["Our DFT code, r²SCAN single point with density of states (9 atoms, 150 k-points, 1,452-point k-mesh for the density of states): 21 s on 16 vCPUs (Intel Xeon)."]}}